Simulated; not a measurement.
{"formula": "SrCo6S8", "space_group": "R-3", "property": "Bader charges", "method": {"name": "r²SCAN, with Bader's analysis of the density", "program": "our DFT code", "known_error": "In our tests on over 100 crystals, our DFT code's and VASP's mean charges of an element differed by 0.01 e in the median, and by about 0.3 e at most, in perchlorates, where our DFT code's match a calculation with all the electrons."}, "notes": ["Sites are numbered by element in the order of the structure's list, and are given only where an element's atoms differ by 0.05 e or more.", "A Bader charge is not an oxidation state: in a salt it's usually smaller, and in an alloy it also counts how the atoms share the space.", "Our own script averages the atoms' charges, and gives any maximum of the density on a bond between two like atoms of a non-metal or metalloid to those atoms.", "Electrons between the atoms, as in an electride, count as an atom's unless the density has a maximum there.", "The remaining notes are on the crystal's structure and ground state.", "Without a U, r²SCAN can turn an insulating sulfide or selenide with moments into a metal, as r²SCAN did GaV₄S₈ in our tests, though most such metals had no gap in HSE06 either.", "r²SCAN can give a metal moments that are too large, or that the real one lacks, and can choose the wrong order."], "caution": "The crystal's structure or ground state is in some doubt; see the notes after the results.", "values": {"mean_charges_e": {"Sr": 1.56, "Co": 0.71, "S": -0.73}, "charges_of_unlike_sites_e": {"S1": -0.67, "S2": -0.74}, "mean_basin_volumes_Å3": {"Sr": 18.1, "Co": 10.1, "S": 20.6}}, "structure": {"cell": {"a": 8.8, "c": 10.882}, "sites": [["Sr", "3a", 0, 0, 0], ["Co", "18f", 0.0159, 0.199, 0.3881], ["S", "6c", 0, 0, 0.2621], ["S", "18f", 0.029, 0.3935, 0.2472]], "relaxed_in": "r²SCAN", "starting_structure": "a calculated one from the Alexandria database"}, "ground_state": {"method": "r²SCAN", "program": "our DFT code", "energy_above_hull_meV_per_atom": 141, "magnetic_order": "antiferromagnetic"}, "notes_on_the_results": {"notes": ["The remaining notes are on the crystal's structure and ground state.", "In its magnetic order, a distortion shifts atoms by up to 0.01 Å, which is averaged out in the structure that is given."]}, "run_times": {"this_property": ["Our DFT code, r²SCAN single point with Bader charges (30 atoms, 6×6×6 k-mesh, spin-polarised): 6.2 min on 16 vCPUs (Intel Xeon)."]}}